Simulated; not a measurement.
{"formula": "Rb2FeO4", "space_group": "Pnma", "property": "electric field gradients and quadrupole couplings", "method": {"name": "r²SCAN+U (U = 2.5 eV on Fe)", "program": "dft", "known_error": "In our tests on 74 crystals, none a known magnet or with a U, 83 quadrupole couplings lay typically 10% from the measured ones, but small ones can be far off, and in four salts with nearly degenerate d orbitals Fe's Mössbauer splittings were mostly 1.6 to 3 times too large."}, "notes": ["The gradients are for atoms at rest. Vzz is the tensor's principal value of largest size. A coupling is the size of eQVzz/h, for the isotope's tabulated quadrupole moment Q (Stone, IAEA, INDC(NDS)-0833, 2021). A site's number counts its element's sites in the structure's order.", "The gradients are those of the magnetic state, whose order, uneven filling of the orbitals or slight distortion can give a site a gradient or an asymmetry that the structure's symmetry forbids. Where it makes a site's atoms differ, the largest is given. An NQR line leaves out the hyperfine field of that order, which would split it.", "The remaining notes are on the crystal's structure and ground state.", "In our tests on oxides, the gap in r²SCAN with a U missed measured ones by 0.5 eV on average, and was about as often too wide as too narrow.", "r²SCAN+U can choose the wrong magnetic order, or give one to a crystal that really has none."], "caution": "Some of these results are doubtful; see the notes after them.", "values": {"sites": {"Rb1": {"Vzz_1e21_V_per_m2": -3.18, "asymmetry": 0.52, "Vzz_axis": "along a", "isotope": "87Rb", "quadrupole_coupling_size_MHz": 10.3, "highest_NQR_line_MHz": 5.35}, "Rb2": {"Vzz_1e21_V_per_m2": 1.29, "asymmetry": 0.91, "Vzz_axis": "at 54° to its shortest bond (to O)", "isotope": "87Rb", "quadrupole_coupling_size_MHz": 4.18, "highest_NQR_line_MHz": 2.36}, "Fe": {"Vzz_1e21_V_per_m2": 0.25, "asymmetry": 0.49}, "O1": {"Vzz_1e21_V_per_m2": 11.1, "asymmetry": 0.03, "isotope": "17O", "quadrupole_coupling_size_MHz": 6.85, "highest_NQR_line_MHz": 2.06}, "O2": {"Vzz_1e21_V_per_m2": 10.5, "asymmetry": 0.03, "isotope": "17O", "quadrupole_coupling_size_MHz": 6.53, "highest_NQR_line_MHz": 1.96}, "O3": {"Vzz_1e21_V_per_m2": 11.0, "asymmetry": 0.02, "isotope": "17O", "quadrupole_coupling_size_MHz": 6.78, "highest_NQR_line_MHz": 2.03}}}, "structure": {"cell": {"a": 8.006, "b": 6.001, "c": 10.625}, "sites": [["Rb", "4c", 0.0171, 0.25, 0.1943], ["Rb", "4c", 0.3354, 0.25, 0.908], ["Fe", "4c", 0.2649, 0.25, 0.579], ["O", "4c", 0.2035, 0.25, 0.4313], ["O", "4c", 0.4689, 0.25, 0.5886], ["O", "8d", 0.1894, 0.0268, 0.6479]], "relaxed_in": "r²SCAN+U (U = 2.5 eV on Fe)", "starting_structure": "a calculated one from the Materials Project"}, "ground_state": {"method": "r²SCAN+U", "program": "dft", "energy_above_hull_meV_per_atom": 60, "magnetic_order": "antiferromagnetic", "kind_of_order_is_decided_in_this_method": false}, "notes_on_the_results": {"notes": ["Where the asymmetry is near 1, Vzz's sign and axis say little.", "The remaining notes are on the crystal's structure and ground state.", "The magnetic order is undecided, since the lowest states are too close to rank with confidence.", "The gap depends on the order: in r²SCAN+U and on the same k-points, another state, with a net moment of 2.0 μB per formula unit, has a gap that is 0.14 eV narrower.", "The electrons with a U may settle in several states, and this is the lowest that a search found in this cell."]}, "run_times": {"this_property": ["r²SCAN+U single point with electric field gradients (28 atoms, 96 k-points, spin-polarised): 2.1 min on 16 vCPUs (Intel Xeon)."]}}